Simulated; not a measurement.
{"formula": "Ta6Mo5Au", "space_group": "Immm", "property": "optical response and colour of a metal", "method": {"name": "r²SCAN", "program": "dft", "known_error": "In our tests on 21 metals, its reflectance near 633 nm missed the measured one by 4 percentage points in the median, but by 19 to 28 in copper, TiN and AuAl₂, and in an earlier test by 38 in VN."}, "notes": ["The spectrum is that of independent particles, without local fields or spin–orbit coupling. The free electrons' damping isn't calculated, but taken as 0.1 eV. The transitions between bands are smeared by 0.1 eV, and their lifetimes, which would smooth peaks and dips, are left out.", "A reflectance is a flat surface's at normal incidence, and the colour is that of its mirror reflection in daylight. They and ε are means over polarisations. The film is free-standing and has that mean ε, and the sunlight is AM1.5G. The sphere is far smaller than the wavelength, and a value for a range is a mean over photon energy.", "The lowest plasmon is taken as the first energy at which ε₁ rises through zero with an ε₂ under 2, or under 5 if that zero is sharp. The strongest peak of energy loss can lie far higher. Over 8 eV ε₁ often grazes zero, so the plasmon can be many eV wide, and another zero could have counted. Its energy hasn't been tested against measurement."], "structure": {"cell": {"a": 4.561, "b": 6.473, "c": 13.641}, "sites": [["Ta", "4g", 0, 0.2352, 0], ["Ta", "8l", 0, 0.2566, 0.3292], ["Mo", "2b", 0, 0.5, 0.5], ["Mo", "4i", 0, 0, 0.1677], ["Mo", "4j", 0.5, 0, 0.338], ["Au", "2c", 0.5, 0.5, 0]], "relaxed_in": "r²SCAN", "starting_structure": "a calculated one from the Alexandria database"}, "values": {"unscreened_plasma_energy_of_free_electrons_eV": 3.74, "least_unscreened_plasma_energy_over_polarisations_eV": 3.51, "polarisation_of_plasmon_and_onset": "along b", "lowest_plasmon_eV": 15.71, "interband_onset_eV": null, "reflectance_percent": {"450 nm": 56, "550 nm": 60, "633 nm": 61, "650 nm": 61}, "permittivity_at_633_nm": {"ε1": -0.74, "ε2": 31}, "interband_ε2": {"0.5 eV": 114, "0.75 eV": 69, "1 eV": 47, "1.25 eV": 44, "1.5 eV": 40, "2 eV": 30, "3 eV": 19, "5 eV": 16}, "plasmonic_quality_−ε1/ε2_at_633_nm": 0.02, "colour_CIELAB": {"L*": 82, "a*": 0, "b*": 4, "C*": 4}, "sunlight_absorbed_by_an_opaque_piece_percent": 37, "daylight_through_a_10_nm_film_percent": 15, "width_of_hyperbolic_range_eV": 0.0, "absorption_of_a_small_sphere_in_water_um2_per_um3": {"400 to 700 nm": 11, "700 to 1350 nm": 3.5}, "mean_interband_ε2_from_800_to_2500_nm": 58}, "ground_state": {"method": "r²SCAN", "program": "dft", "energy_above_hull_meV_per_atom": 16, "magnetic_order": "none"}, "notes_on_the_results": {"notes": ["The free electrons' plasma energy is 3.74 eV (3.7 along a, 4.0 along b and 3.5 along c). The plasmon is given for light polarised along b, where the crystal conducts best. That polarisation's ε₁ first rises through zero at 1.09 eV, but with an ε₂ of 44 that is too damped to count as a plasmon. The lowest zero that is sharp, or has little loss, is the plasmon at 15.71 eV.", "For light polarised along b, the ε₂ of the transitions between bands is already over 1 at 0.3 eV, the lowest energy that is looked at, so no onset is given. A clear window, in which it stays under 1 just above the plasmon, is looked for only where the plasmon lies under 5 eV.", "At 633 nm, by axis, ε is 0.54 + 33i along a, 1.3 + 30i along b and −4.1 + 30i along c. Depending on the polarisation, it reflects 61% along a, 59% along b and 62% along c, a contrast of 3 points.", "The absorption of a small sphere of it in water has no strong, clear peak between 0.5 and 5 eV, but rises to 34 μm² per μm³ by 5 eV. The sphere's plasmon needs ε₁ near −3.5 and a small ε₂.", "From 1.62 eV to 2.29 eV, ε₁ is negative for one polarisation and positive for another, and that is the widest of several such stretches. But to count as hyperbolic it has to be larger in size than ε₂ in both, and no such range is 0.05 eV wide. Within that stretch it comes nearest at 1.84 eV, where ε is 2.1 + 33i along a, 0.25 + 30i along b and −4.5 + 34i along c."]}, "run_times": {"this_property": ["r²SCAN single point with independent-particle optics (12 atoms, 320 k-points, 160-point k-mesh for the optics, 200 bands, k·p interpolation between the k-points): 2.8 min on 4 vCPUs (AMD EPYC)."]}}